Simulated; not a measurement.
{"formula": "Tl2InPaCl8", "space_group": "P2/m", "property": "Bader charges", "method": {"name": "r²SCAN+rVV10, with Bader's analysis of the density", "program": "our DFT code", "known_error": "In our tests on over 100 crystals, our DFT code's and VASP's mean charges of an element differed by 0.01 e in the median, and by about 0.3 e at most, in perchlorates, where our DFT code's match a calculation with all the electrons."}, "notes": ["Sites are numbered by element in the order of the structure's list, and are given only where an element's atoms differ by 0.05 e or more.", "A Bader charge is not an oxidation state: in a salt it's usually smaller, and in an alloy it also counts how the atoms share the space.", "Our own script averages the atoms' charges, and gives any maximum of the density on a bond between two like atoms of a non-metal or metalloid to those atoms.", "The values leave out spin–orbit coupling.", "The remaining notes are on the crystal's structure and ground state.", "Few compounds of Pa have been made, so a missing competing phase is likelier than usual.", "Where empty 5f levels set the gap, that in r²SCAN+rVV10 can be far narrower than a hybrid functional's, and we haven't tested it against measurement.", "With spin–orbit coupling a gap in r²SCAN+rVV10 is usually too narrow, so it needn't be nearer the real one than the gap without."], "caution": "The crystal's structure or ground state is in some doubt; see the notes after the results.", "structure": {"cell": {"a": 7.411, "b": 9.556, "c": 5.759, "beta": 106.54}, "sites": [["Tl", "2i", 0, 0.2247, 0], ["In", "1g", 0.5, 0, 0.5], ["Pa", "1h", 0.5, 0.5, 0.5], ["Cl", "2m", 0.2542, 0, -0.0334], ["Cl", "2n", 0.2904, 0.5, 0.0676], ["Cl", "4o", 0.2854, 0.3015, 0.5678]], "relaxed_in": "r²SCAN+rVV10", "starting_structure": "a calculated one from the Alexandria database"}, "values": {"mean_charges_e": {"Tl": 0.75, "In": 0.84, "Pa": 2.65, "Cl": -0.62}, "charges_of_unlike_sites_e": {"Cl1": -0.71, "Cl2": -0.58, "Cl3": -0.6}, "mean_basin_volumes_Å3": {"Tl": 32.6, "In": 32.1, "Pa": 17.7, "Cl": 32.3}}, "ground_state": {"method": "r²SCAN+rVV10", "program": "our DFT code", "energy_above_hull_meV_per_atom": 100, "magnetic_order": "none"}, "notes_on_the_results": {"notes": ["The basins leave out 4% of the cell, where the density is under 0.001 electrons per bohr³.", "The remaining notes are on the crystal's structure and ground state.", "The crystal's relaxation moved far from the starting structure."]}, "run_times": {"this_property": ["Our DFT code, r²SCAN+rVV10 single point with Bader charges (12 atoms, 96 k-points): 12 s on 16 vCPUs (Intel Xeon)."]}}